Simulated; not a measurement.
{"series": "Wet etching by H₃PO₄, with 6 further water molecules: Si–OSiH₃, with OH or CH₃ on the centre", "what_changes": "the number of CH₃ groups on the centre", "about": "These values are gathered from the members' own records, and the series may have further members that aren't given here. A pair of members is compared in the methods that have both. The methods disagree on it if two put it in opposite orders, each by more than any stated margin, and it's otherwise too close to tell if one is within that margin. Signs are counted likewise. A percentage is null where the mean size is within the margin. Agreement between methods doesn't show that they're right.", "quantities": [{"quantity": "the free-energy barrier at 25 °C, in kJ/mol, as the largest rise from the separate reactants, their complex or an intermediate", "methods_and_checks": ["Each cluster is a free molecule, whose name gives the bond that breaks after a dash, or as atoms 1 and 2 of its SMILES, and one step's rate isn't a film's etch rate. The functionals' values are def2-TZVPD single points by PySCF 2.15.1, in SMD water unless another continuum is named, on B3LYP-D4's structures, which a learned potential proposed, and with B3LYP-D4's vibrations. Any CCSD(T) is Psi4 1.11's DLPNO, with MP2's correction to the basis limit and ωB97M-V's solvation. The separate reactants are the cluster alone, and the etchant with its waters, each at 1 mol/L but for water, which is pure. Every method's barrier is along the path whose top is the lowest found by ωB97M-V, though it may start from a minimum beside that path, and every method's highest free energy is on that same path, which needn't be the lowest by the other methods. These calculations missed their check against measurements. ωB97M-V's barriers are 13 kJ/mol (17%) off on average for molecules in water, and order 49 of 53 clearly different pairs rightly, but its differences are about as far off as the measured ones are large. Against films' etch rates it's 27 kJ/mol (30%) off for Si, Ge and their compounds, and 44 (54%) too low for metals' oxides. It orders only 24 of 35 clear pairs of films rightly, and wrongly makes nitride faster than silica in dilute HF, and Ge slower than Si in H₂O₂."], "members": [{"member": "Si(OH)₃–OSiH₃", "note": "Associative. Its record lists a doubt.", "ωB97M-V": 65.3, "PBE0-D3(BJ)": 72.2, "r²SCAN-D4": 67.4, "LC-ωPBE-D3(BJ)": 70.9, "ωB97M-V in C-PCM": 72.8}, {"member": "Si(CH₃)(OH)₂–OSiH₃", "note": "Associative. Its record lists a doubt.", "ωB97M-V": 69.5, "PBE0-D3(BJ)": 71.1, "r²SCAN-D4": 68.4, "LC-ωPBE-D3(BJ)": 70.7, "ωB97M-V in C-PCM": 76.2}], "agreement": {"margin": 4.0, "all methods": {"on_each_member's_sign": {"agree": 2, "disagree": 0}, "on_each_pair's_order": {"agree": 0, "disagree": 0, "too_close_to_tell": 1}}, "PBE0-D3(BJ) against ωB97M-V": {"on_each_member's_sign": {"agree": 2, "disagree": 0}, "on_each_pair's_order": {"agree": 0, "disagree": 0, "too_close_to_tell": 1}, "mean_difference": 4.25, "mean_absolute_difference_as_percent_of_the_mean_size": 6.3, "mean_absolute_difference_in_changes_between_members_as_percent_of_their_mean_size": 126.2}, "r²SCAN-D4 against ωB97M-V": {"on_each_member's_sign": {"agree": 2, "disagree": 0}, "on_each_pair's_order": {"agree": 0, "disagree": 0, "too_close_to_tell": 1}, "mean_difference": 0.5, "mean_absolute_difference_as_percent_of_the_mean_size": 2.4, "mean_absolute_difference_in_changes_between_members_as_percent_of_their_mean_size": 76.2}, "LC-ωPBE-D3(BJ) against ωB97M-V": {"on_each_member's_sign": {"agree": 2, "disagree": 0}, "on_each_pair's_order": {"agree": 0, "disagree": 0, "too_close_to_tell": 1}, "mean_difference": 3.4, "mean_absolute_difference_as_percent_of_the_mean_size": 5.0, "mean_absolute_difference_in_changes_between_members_as_percent_of_their_mean_size": 104.8}, "ωB97M-V in C-PCM against ωB97M-V": {"on_each_member's_sign": {"agree": 2, "disagree": 0}, "on_each_pair's_order": {"agree": 0, "disagree": 0, "too_close_to_tell": 1}, "mean_difference": 7.1, "mean_absolute_difference_as_percent_of_the_mean_size": 10.5, "mean_absolute_difference_in_changes_between_members_as_percent_of_their_mean_size": 19.0}}}, {"quantity": "the path's highest free energy above the separate reactants at 25 °C, in kJ/mol", "methods_and_checks": ["Each cluster is a free molecule, whose name gives the bond that breaks after a dash, or as atoms 1 and 2 of its SMILES, and one step's rate isn't a film's etch rate. The functionals' values are def2-TZVPD single points by PySCF 2.15.1, in SMD water unless another continuum is named, on B3LYP-D4's structures, which a learned potential proposed, and with B3LYP-D4's vibrations. Any CCSD(T) is Psi4 1.11's DLPNO, with MP2's correction to the basis limit and ωB97M-V's solvation. The separate reactants are the cluster alone, and the etchant with its waters, each at 1 mol/L but for water, which is pure. Every method's barrier is along the path whose top is the lowest found by ωB97M-V, though it may start from a minimum beside that path, and every method's highest free energy is on that same path, which needn't be the lowest by the other methods. These calculations missed their check against measurements. ωB97M-V's barriers are 13 kJ/mol (17%) off on average for molecules in water, and order 49 of 53 clearly different pairs rightly, but its differences are about as far off as the measured ones are large. Against films' etch rates it's 27 kJ/mol (30%) off for Si, Ge and their compounds, and 44 (54%) too low for metals' oxides. It orders only 24 of 35 clear pairs of films rightly, and wrongly makes nitride faster than silica in dilute HF, and Ge slower than Si in H₂O₂."], "members": [{"member": "Si(OH)₃–OSiH₃", "ωB97M-V": 65.3, "PBE0-D3(BJ)": 72.2, "r²SCAN-D4": 67.4, "LC-ωPBE-D3(BJ)": 70.9, "ωB97M-V in C-PCM": 72.8}, {"member": "Si(CH₃)(OH)₂–OSiH₃", "ωB97M-V": 69.5, "PBE0-D3(BJ)": 71.1, "r²SCAN-D4": 68.4, "LC-ωPBE-D3(BJ)": 70.7, "ωB97M-V in C-PCM": 76.2}], "agreement": {"margin": 4.0, "all methods": {"on_each_member's_sign": {"agree": 2, "disagree": 0}, "on_each_pair's_order": {"agree": 0, "disagree": 0, "too_close_to_tell": 1}}, "PBE0-D3(BJ) against ωB97M-V": {"on_each_member's_sign": {"agree": 2, "disagree": 0}, "on_each_pair's_order": {"agree": 0, "disagree": 0, "too_close_to_tell": 1}, "mean_difference": 4.25, "mean_absolute_difference_as_percent_of_the_mean_size": 6.3, "mean_absolute_difference_in_changes_between_members_as_percent_of_their_mean_size": 126.2}, "r²SCAN-D4 against ωB97M-V": {"on_each_member's_sign": {"agree": 2, "disagree": 0}, "on_each_pair's_order": {"agree": 0, "disagree": 0, "too_close_to_tell": 1}, "mean_difference": 0.5, "mean_absolute_difference_as_percent_of_the_mean_size": 2.4, "mean_absolute_difference_in_changes_between_members_as_percent_of_their_mean_size": 76.2}, "LC-ωPBE-D3(BJ) against ωB97M-V": {"on_each_member's_sign": {"agree": 2, "disagree": 0}, "on_each_pair's_order": {"agree": 0, "disagree": 0, "too_close_to_tell": 1}, "mean_difference": 3.4, "mean_absolute_difference_as_percent_of_the_mean_size": 5.0, "mean_absolute_difference_in_changes_between_members_as_percent_of_their_mean_size": 104.8}, "ωB97M-V in C-PCM against ωB97M-V": {"on_each_member's_sign": {"agree": 2, "disagree": 0}, "on_each_pair's_order": {"agree": 0, "disagree": 0, "too_close_to_tell": 1}, "mean_difference": 7.1, "mean_absolute_difference_as_percent_of_the_mean_size": 10.5, "mean_absolute_difference_in_changes_between_members_as_percent_of_their_mean_size": 19.0}}}, {"quantity": "the free energy of the whole reaction with the neutral reagent, between separate molecules with no explicit water at 25 °C, in kJ/mol", "methods_and_checks": ["Each cluster is a free molecule, whose name gives the bond that breaks after a dash, or as atoms 1 and 2 of its SMILES, and one step's rate isn't a film's etch rate. The functionals' values are def2-TZVPD single points by PySCF 2.15.1, in SMD water unless another continuum is named, on B3LYP-D4's structures, which a learned potential proposed, and with B3LYP-D4's vibrations. Any CCSD(T) is Psi4 1.11's DLPNO, with MP2's correction to the basis limit and ωB97M-V's solvation. The separate reactants are the cluster alone, and the etchant with its waters, each at 1 mol/L but for water, which is pure.", "Against eight measured equilibria, ωB97M-V's net reactions are 28 kJ/mol (109%) too favourable for the four in which HF replaces a borate's OH, and 6 (47%) off on average for the rest."], "members": [{"member": "Si(OH)₃–OSiH₃", "ωB97M-V": 12.1, "PBE0-D3(BJ)": 12.0, "r²SCAN-D4": 12.3, "LC-ωPBE-D3(BJ)": 12.2, "CCSD(T)": 12.9, "ωB97M-V in C-PCM": 11.0}, {"member": "Si(CH₃)(OH)₂–OSiH₃", "ωB97M-V": 5.0, "PBE0-D3(BJ)": 4.6, "r²SCAN-D4": 5.5, "LC-ωPBE-D3(BJ)": 4.6, "CCSD(T)": 5.8, "ωB97M-V in C-PCM": 3.8}], "agreement": {"margin": 4.0, "all methods": {"on_each_member's_sign": {"agree": 1, "disagree": 0, "too_close_to_tell": 1}, "on_each_pair's_order": {"agree": 1, "disagree": 0}}, "PBE0-D3(BJ) against ωB97M-V": {"on_each_member's_sign": {"agree": 2, "disagree": 0}, "on_each_pair's_order": {"agree": 1, "disagree": 0}, "mean_difference": -0.25, "mean_absolute_difference_as_percent_of_the_mean_size": 2.9, "mean_absolute_difference_in_changes_between_members_as_percent_of_their_mean_size": 4.2}, "r²SCAN-D4 against ωB97M-V": {"on_each_member's_sign": {"agree": 2, "disagree": 0}, "on_each_pair's_order": {"agree": 1, "disagree": 0}, "mean_difference": 0.35, "mean_absolute_difference_as_percent_of_the_mean_size": 4.1, "mean_absolute_difference_in_changes_between_members_as_percent_of_their_mean_size": 4.2}, "LC-ωPBE-D3(BJ) against ωB97M-V": {"on_each_member's_sign": {"agree": 2, "disagree": 0}, "on_each_pair's_order": {"agree": 1, "disagree": 0}, "mean_difference": -0.15, "mean_absolute_difference_as_percent_of_the_mean_size": 2.9, "mean_absolute_difference_in_changes_between_members_as_percent_of_their_mean_size": 7.0}, "CCSD(T) against ωB97M-V": {"on_each_member's_sign": {"agree": 2, "disagree": 0}, "on_each_pair's_order": {"agree": 1, "disagree": 0}, "mean_difference": 0.8, "mean_absolute_difference_as_percent_of_the_mean_size": 9.4, "mean_absolute_difference_in_changes_between_members_as_percent_of_their_mean_size": 0.0}, "ωB97M-V in C-PCM against ωB97M-V": {"on_each_member's_sign": {"agree": 1, "disagree": 0, "too_close_to_tell": 1}, "on_each_pair's_order": {"agree": 1, "disagree": 0}, "mean_difference": -1.15, "mean_absolute_difference_as_percent_of_the_mean_size": 13.5, "mean_absolute_difference_in_changes_between_members_as_percent_of_their_mean_size": 1.4}}}]}